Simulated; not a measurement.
{"material": "amorphous Al₅₇Ta₃₄Si₉ oxide", "family": "amorphous high-κ oxides", "design": {"base": "Al", "second": "Si", "second_percent": 9, "third": "Ta", "third_percent": 34, "fourth": null, "fourth_percent": 0, "nitrogen": 0}, "nominal_atomic_percent": {"Al": 19.76, "O": 65.34, "Si": 3.12, "Ta": 11.79}, "method": "One cell of this glass, which learned potentials quenched from the melt and DFT then relaxed. One cell's values scatter about the glass's. Springs kept the hot anions from pairing. So fast a quench leaves more disorder than a real glass has, and the composition may really crystallise or unmix. VASP then calculated the cells in r²SCAN+rVV10 at one k-point, without spin. A cell counts as relaxed if no force is over 0.15 eV/Å. A learned potential proposes how the ions follow a strain or a field, and directions in which it slides are pinned. That can leave one cell's modulus a fifth too high. The moduli are Voigt's averages, an upper bound. Neighbours are counted within 1.32 times the cation's usual distance to its three nearest anions, and their means are over the cations. The mean bond length averages each kind of bond's median. The formation energy is from the elements' crystals and molecules, whose runs had their own cutoff and k-meshes, with no correction. The electrons' responses are plain r²SCAN's. The spectrum is of independent electrons on a finer mesh, with the empty bands raised by HSE06's shift. Tauc's line is fitted where α is 30,000 to 200,000 per cm, and no gap is given where it ends well below the cells' lowest transitions. The index is at 633 nm, from ε∞ in a finite field, with that spectrum's dispersion.", "check_against_measurements": {"summary": "Against measurements on dense films and bulk glasses of oxides and oxynitrides, this method's mean error, and its root-mean-square error in a change, were: density 1% low and 5% (45 cases); Young's modulus 18% low and 21% (29 cases); index 1% high and 3% (34 cases); dielectric constant κ 3% low and 37% (76 cases); Tauc gap 13% low and 23% (31 cases, and 1 with no value). Over amorphous materials of all sorts, they were 1% high and 2% for 50 bond lengths, and 1% high and 13% for 53 coordination numbers. No formation energy or thermal conductivity was compared.", "properties": {"density": {"bar": "met", "least_change_taken_as_resolved": "12%"}, "Young's modulus": {"bar": "missed, with an error in a change of 21% (23% among films), against a bar of 11% and 64% for predicting no change", "least_change_taken_as_resolved": "26%"}, "refractive index": {"bar": "missed, with an error in a change of 4.1% among films, against a bar of 3.5% and 19% for predicting no change", "least_change_taken_as_resolved": "7%"}, "dielectric constant κ": {"bar": "missed, with an error in a change of 37% (45% among films), against a bar of 15% and 90% for predicting no change", "least_change_taken_as_resolved": "57%"}, "Tauc gap": {"bar": "missed, with an error in a change of 23%, against a bar of 9% and 39% for predicting no change", "least_change_taken_as_resolved": "26%"}, "mean bond length": {"bar": "missed, with an error in a change of 2.7% among films, against a bar of 2% and 22% for predicting no change", "least_change_taken_as_resolved": "4%"}, "mean coordination number": {"bar": "missed, with an error in a change of 13% (15% among films), against a bar of 10% and 69% for predicting no change", "least_change_taken_as_resolved": "17%"}}}, "atoms_in_the_cell": {"Al": 20, "O": 66, "Si": 3, "Ta": 12}, "density_g_per_cm3": 5.157, "youngs_modulus_gpa": 103.212, "mean_coordination": 4.829, "mean_bond_length_angstrom": 1.862, "formation_energy_ev_per_atom": -3.098, "bulk_modulus_gpa": 95.643, "shear_modulus_gpa": 39.091, "failures": [], "structure_from_the_learned_potential": {"cubic_cell_side_angstrom": 10.953, "positions_angstrom": {"Al": [[3.708, 0.974, 1.646], [0.319, 4.422, 8.924], [4.476, 10.21, 4.589], [8.03, 3.318, 2.314], [1.426, 1.265, 8.308], [0.2, 7.338, 7.565], [5.72, 6.655, 1.317], [5.801, 3.486, 8.409], [5.655, 7.702, 4.375], [3.498, 10.413, 8.602], [3.887, 1.907, 6.511], [1.497, 3.892, 5.589], [3.669, 6.005, 3.616], [6.091, 9.806, 1.913], [2.116, 1.14, 4.181], [9.453, 3.049, 10.586], [6.32, 9.342, 7.262], [0.237, 6.229, 3.487], [8.662, 0.591, 3.303], [5.1, 8.769, 10.172]], "O": [[3.853, 4.359, 3.171], [6.208, 2.176, 9.529], [7.214, 6.978, 4.479], [9.302, 2.149, 2.699], [2.503, 2.284, 5.463], [4.256, 6.62, 5.164], [8.546, 6.532, 10.01], [4.167, 2.561, 1.231], [1.126, 5.068, 4.389], [4.847, 0.644, 5.65], [8.125, 2.575, 6.617], [2.298, 6.98, 3.016], [7.448, 6.388, 1.448], [1.757, 10.769, 9.293], [3.768, 6.654, 7.888], [5.645, 9.419, 3.543], [10.819, 3.391, 6.189], [2.607, 4.468, 6.832], [5.011, 6.909, 2.886], [3.003, 9.429, 7.255], [0.353, 0.558, 7.027], [0.036, 2.689, 0.392], [7.411, 4.363, 3.545], [10.53, 5.64, 7.715], [7.199, 1.261, 4.197], [5.205, 0.144, 1.017], [8.696, 5.251, 5.662], [1.985, 0.815, 1.192], [1.923, 5.323, 9.237], [3.249, 1.146, 7.935], [9.291, 8.189, 0.978], [9.35, 10.851, 4.811], [3.542, 0.424, 3.375], [1.042, 2.176, 3.302], [5.459, 2.694, 6.833], [3.148, 8.983, 4.575], [10.339, 8.711, 6.754], [1.18, 10.547, 4.458], [5.655, 8.453, 0.878], [5.679, 7.094, 9.814], [0.719, 8.048, 9.134], [8.665, 1.465, 10.764], [4.344, 4.264, 8.836], [7.033, 4.768, 8.137], [1.068, 2.86, 8.721], [8.771, 4.184, 0.872], [1.466, 9.244, 1.511], [9.523, 3.592, 8.896], [7.729, 10.502, 2.126], [6.819, 2.378, 1.45], [7.436, 10.24, 10.588], [10.729, 5.276, 10.456], [9.402, 5.96, 3.203], [10.138, 10.879, 2.068], [5.311, 9.778, 8.668], [10.642, 10.12, 10.555], [0.133, 8.028, 3.957], [2.33, 7.419, 0.093], [2.471, 4.487, 1.012], [7.216, 10.781, 6.823], [3.457, 9.433, 10.169], [7.306, 7.932, 7.677], [5.292, 8.816, 5.91], [0.196, 6.265, 1.651], [4.99, 5.138, 0.846], [1.545, 7.233, 6.404]], "Si": [[8.089, 5.677, 4.185], [3.19, 5.132, 8.174], [3.998, 4.099, 1.581]], "Ta": [[9.31, 4.049, 6.951], [7.134, 6.528, 8.847], [9.187, 6.152, 0.924], [1.496, 5.818, 0.24], [1.688, 8.739, 3.282], [1.448, 9.195, 10.42], [0.32, 1.491, 1.743], [10.751, 10.256, 5.82], [9.087, 9.966, 0.613], [6.792, 1.391, 5.963], [6.777, 1.214, 0.044], [3.287, 7.784, 6.434]]}}, "structure_relaxed_by_dft": {"cubic_cell_side_angstrom": 10.744, "positions_angstrom": {"Al": [[3.385, 0.63, 1.007], [0.128, 4.085, 9.094], [4.508, 9.827, 4.997], [7.862, 3.282, 2.457], [1.165, 1.128, 7.744], [0.126, 7.04, 7.568], [5.658, 6.436, 1.415], [5.698, 3.416, 8.331], [5.579, 7.35, 4.423], [3.421, 10.432, 8.523], [3.752, 2.116, 6.255], [1.664, 3.772, 5.195], [3.449, 5.764, 3.621], [5.931, 9.565, 2.141], [2.046, 1.142, 3.695], [8.911, 2.998, 10.384], [6.283, 9.308, 7.368], [0.528, 6.388, 3.444], [8.56, 0.555, 3.187], [5.247, 9.082, 10.23]], "O": [[3.825, 4.133, 3.006], [6.305, 2.188, 9.43], [7.223, 6.906, 4.605], [9.215, 2.147, 2.633], [2.557, 2.217, 4.941], [4.142, 6.466, 5.182], [8.271, 6.472, 10.012], [3.894, 2.344, 0.942], [1.678, 5.213, 4.195], [4.745, 0.749, 5.41], [8.122, 2.497, 6.499], [2.454, 7.174, 2.948], [7.375, 6.289, 1.691], [1.572, 10.621, 8.927], [3.696, 6.118, 7.826], [5.493, 9.111, 3.743], [10.737, 3.37, 5.443], [2.765, 3.896, 6.652], [4.961, 6.537, 2.979], [2.995, 8.852, 7.873], [0.269, 0.22, 6.552], [10.685, 2.83, 10.664], [7.416, 4.328, 3.724], [10.457, 5.318, 7.678], [7.174, 1.412, 4.022], [5.165, 0.064, 1.071], [8.67, 5.171, 5.829], [1.608, 0.75, 0.66], [1.801, 4.86, 9.098], [3.009, 1.132, 7.508], [9.129, 8.081, 1.144], [8.976, 10.253, 4.546], [3.091, 10.742, 2.753], [1.19, 2.324, 2.734], [5.399, 2.715, 6.702], [2.958, 9.008, 4.937], [10.017, 8.282, 6.649], [0.973, 10.533, 4.067], [5.502, 8.249, 1.081], [5.481, 7.423, 9.523], [0.65, 7.607, 9.194], [8.519, 1.29, 0.003], [4.096, 3.691, 8.871], [6.552, 4.899, 8.093], [0.457, 2.704, 7.958], [8.562, 4.114, 0.986], [1.33, 9.084, 1.354], [9.032, 3.621, 8.796], [7.5, 10.369, 2.06], [6.63, 2.418, 1.538], [7.107, 9.896, 10.346], [10.457, 5.335, 10.368], [9.494, 5.916, 3.382], [9.933, 10.706, 1.893], [5.216, 10.026, 8.614], [10.302, 9.784, 10.114], [0.372, 8.142, 4.032], [2.606, 7.481, 10.652], [2.494, 4.647, 0.904], [7.102, 10.639, 6.622], [3.454, 9.966, 10.356], [7.38, 7.976, 7.63], [5.158, 8.608, 6.17], [0.363, 6.37, 1.641], [5.055, 4.916, 0.746], [1.497, 6.958, 6.438]], "Si": [[8.149, 5.626, 4.34], [3.09, 4.636, 8.097], [3.933, 3.914, 1.401]], "Ta": [[9.518, 3.79, 6.775], [6.928, 6.592, 8.76], [9.093, 6.087, 1.033], [1.533, 5.981, 0.083], [1.933, 8.972, 3.14], [1.431, 9.126, 10.146], [0.144, 1.636, 1.388], [10.449, 9.615, 5.408], [8.857, 9.768, 0.525], [6.707, 1.474, 5.793], [6.569, 1.181, 0.21], [3.231, 7.5, 6.599]]}}, "run_times": ["melt and quench on the learned potential PET-MAD-S 1.6 (with VASP's single points, to correct its pressure), 6 runs (98 to 101 atoms): 2,569 to 6,510 s each on 4 vCPUs (AMD EPYC, Intel Xeon).", "r²SCAN+rVV10 relaxation in VASP, 6 runs (98 to 101 atoms): 273 to 1,288 s each on 16 vCPUs (AMD EPYC, Intel Xeon).", "r²SCAN response to a field in VASP, 4 runs (101 atoms): 1,199 to 2,169 s each on 16 vCPUs (AMD EPYC, Intel Xeon).", "r²SCAN+rVV10 force constants in VASP, 4 runs (101 atoms): 598 to 895 s each on 16 vCPUs (AMD EPYC, Intel Xeon).", "r²SCAN+rVV10 elastic constants in VASP, 6 runs (98 to 101 atoms): 575 to 1,509 s each on 16 vCPUs (AMD EPYC, Intel Xeon).", "HSE06 levels in VASP, 4 runs (101 atoms): 143 to 215 s each on 16 vCPUs (AMD EPYC, Intel Xeon).", "r²SCAN optical spectrum in VASP, 4 runs (101 atoms): 482 to 612 s each on 16 vCPUs (AMD EPYC, Intel Xeon)."]}